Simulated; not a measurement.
{"formula": "NiPd5Au2", "space_group": "Pbam", "property": "Mössbauer parameters", "of": {"nucleus": "197Au"}, "method": {"name": "r²SCAN", "program": "dft", "known_error": "Those of linear gold(I) were 11 to 38% too small, and those of square-planar gold(III) up to 1.9 mm/s off, most of all where the measured one is near zero. These runs use the DFT code's usual PAW data, as the ground state did."}, "notes": ["The hyperfine field rests on the calculated magnetic order, leaves out its orbital and dipolar parts, which can be as large, and isn't given as a value. It has hardly been tested at this nucleus, and may be several times off.", "Spin–orbit coupling is left out, which can move the gradients at and beside Au. In our tests it moved some heavy elements' by next to nothing, and Bi's in Bi₂Se₃ by over half.", "The gradients are those of the magnetic state, whose order, uneven filling of the orbitals or slight distortion can give a site a gradient or an asymmetry that the structure's symmetry forbids.", "The remaining notes are on the crystal's structure and ground state.", "r²SCAN can give a metal moments that are too large, or that the real one lacks, and can choose the wrong order."], "values": {"sites": {"Au": {"isomer_shift_mm_per_s": null, "quadrupole_splitting_mm_per_s": -0.44, "Vzz_1e21_V_per_m2": -4.14, "asymmetry": 0.09, "Vzz_axis": "at 39° to its shortest bond (to Pd)", "contact_hyperfine_field_T": null}}}, "structure": {"cell": {"a": 5.579, "b": 11.082, "c": 3.928}, "sites": [["Ni", "2a", 0, 0, 0], ["Pd", "2c", 0, 0.5, 0], ["Pd", "4g", -0.0006, 0.2449, 0], ["Pd", "4h", 0.2557, 0.6215, 0.5], ["Au", "4h", 0.2506, 0.8756, 0.5]], "relaxed_in": "r²SCAN", "starting_structure": "a calculated one from the Alexandria database"}, "ground_state": {"method": "r²SCAN", "program": "dft", "energy_above_hull_meV_per_atom": 24, "magnetic_order": "ferromagnetic"}, "notes_on_the_results": {"notes": ["The parameters are for atoms at rest. Velocities are for the γ ray of 77.3 keV. The splitting has the sign of eQVzz, for the ground level's tabulated quadrupole moment Q of +547 mb (Stone, IAEA, INDC(NDS)-0833, 2021).", "At Au the isomer shift comes out as +1.37 mm/s.", "At Au the calculation gives a contact hyperfine field of −7.1 T, counted as positive along the crystal's net spin moment.", "By Löwdin's projections in the DFT code, Au's d orbitals hold 9.71 electrons, and dxy + dx²−y² − (dxz + dyz)/2 − dz² is 0.00, with z along the axis of Vzz. These counts move charge from anions to cations, so they compare only between sites with like neighbours, and to about 0.03 electron. A positive imbalance makes Vzz more positive, but uneven p orbitals, which aren't counted, often outweigh it.", "The isomer shift is against a source in Pt, from the density at the nucleus by a straight line that is fitted to the measured shifts of 12 sites. It misses those by nearly a fifth of their range, so the shift isn't given as a value."]}, "run_times": {"this_property": ["r²SCAN single point with electric field gradients (16 atoms, 800 k-points, spin-polarised): 3.5 min on 16 vCPUs (Intel Xeon).", "r²SCAN single point with electric field gradients on a coarser k-mesh as a check (16 atoms, 378 k-points, spin-polarised): 2.8 min on 16 vCPUs (Intel Xeon).", "r²SCAN single point (16 atoms, 672 k-points, spin-polarised): 4.8 min on 16 vCPUs (Intel Xeon).", "Together these used 3.0 vCPU-hours."]}}